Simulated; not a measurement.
{"formula": "TaNb6Ru5", "space_group": "Cmmm", "property": "plasma frequency and Fermi velocity", "method": {"name": "r²SCAN", "program": "The DFT code and BoltzTraP2 26.3.1", "known_error": "In our tests on 28 metals, its plasma frequencies missed the measured ones by 13% in the median and were mostly too high, most of all in the magnets Fe and FeSn, at 1.7 and 2.6 times the measured."}, "notes": ["BoltzTraP2 interpolated the bands from 9255 irreducible k-points. The sums over the Fermi surface are at 300 K, without spin–orbit coupling. The plasma frequency is Drude's, unscreened. All electrons are taken to have one mean free path λ, which isn't calculated. Correlations that make electrons heavier are left out.", "These are the figures of the magnetic order that is given, and can change much with that order."], "caution": "The crystal's structure or ground state is in some doubt; see the notes after the results.", "values": {"plasma_frequency_eV": 3.7, "rms_fermi_velocity_1e5_m_per_s": 2.96, "resistivity_times_mean_free_path_1e-16_ohm_m2": 12.0, "lowest_plasma_frequency_eV": 3.17, "highest_plasma_frequency_eV": 4.16, "resistivity_times_mean_free_path_along_best_axis_1e-16_ohm_m2": 9.82, "resistivity_times_mean_free_path_along_worst_axis_1e-16_ohm_m2": 15.8, "spin_polarisation_of_current_percent": 3}, "structure": {"cell": {"a": 4.477, "b": 13.502, "c": 6.381}, "sites": [["Ta", "2a", 0, 0, 0], ["Nb", "4l", 0, 0.5, 0.2519], ["Nb", "8n", 0, 0.1654, 0.2497], ["Ru", "2d", 0, 0, 0.5], ["Ru", "4i", 0, 0.3292, 0], ["Ru", "4j", 0, 0.3316, 0.5]], "relaxed_in": "r²SCAN", "starting_structure": "a calculated one from the Alexandria database"}, "ground_state": {"method": "r²SCAN", "program": "dft", "energy_above_hull_meV_per_atom": 74, "magnetic_order": "ferromagnetic", "kind_of_order_is_decided_in_this_method": false}, "notes_on_the_results": {"notes": ["The plasma frequency is 4.16 eV along c, 3.70 along a and 3.17 along b, with a root mean square of 3.70.", "The resistivity times λ is 9.82 × 10⁻¹⁶ Ω m² along c, 11.7 along a and 15.8 along b, with a harmonic mean of 12.0.", "The mean plasma frequency is 2.65 eV for the majority spin and 2.58 eV for the minority spin, which add in squares. In these sums the two spins have 0.58 and 0.38 states per eV and atom, with root-mean-square velocities of 2.72 and 3.28 × 10⁵ m/s. With one relaxation time, the current's spin polarisation is 3%, in favour of the majority spin.", "The remaining notes are on the crystal's structure and ground state.", "The crystal's relaxation began in space group P2/m with 12 atoms in the primitive cell, and ended within 0.03 Å of the higher symmetry of space group Cmmm.", "The magnetic order is undecided, since the lowest states are too close to rank with confidence. DFT often gives a metal weak moments that the real one lacks, so this one's may not be real.", "The moments vanish in a run with spin–orbit coupling, so the magnetic order that is given may exist only without it."]}, "run_times": {"this_property": ["r²SCAN single point with band energies, 40 runs (12 atoms, 480 k-points, spin-polarised): from 41 s (bands at 239 k-points) to 1.7 min (bands at 422 k-points) on 16 vCPUs (Intel Xeon), summing to 49 min.", "BoltzTraP2, band interpolation and Boltzmann transport, 4 runs (12 atoms, 24 bands): from 7 s (83 irreducible k-points) to 20 s (1,222 irreducible k-points) on 4 vCPUs (AMD EPYC), summing to 43 s.", "BoltzTraP2, band interpolation and Boltzmann transport, 2 runs (12 atoms, 24 bands): 44 s (3,381 irreducible k-points) and 4.9 min (9,255 irreducible k-points) on 32 vCPUs (Intel Xeon).", "Together these used 16 vCPU-hours."]}}